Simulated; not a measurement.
{"formula": "Ba3Cr2WO9", "space_group": "P6_3/mmc", "property": "band gap and magnetic moments under pressure", "method": {"name": "r²SCAN+U (U = 1 eV on Cr and 3 eV on W), from cells of slightly less and more volume with the shape and atoms relaxed, at 0 K", "program": "dft", "known_error": "In our tests of r²SCAN on nine mostly stiff crystals without moments, the gap's dE/d ln V was on average 1.0 eV from the measured one and its dE/dP 7 meV per GPa, though a soft crystal's error per GPa can be many times that, and those tests say nothing of a magnet's slopes."}, "notes": ["The slopes leave out spin–orbit coupling, which can change them.", "The remaining notes are on the crystal's structure and ground state.", "In our tests on oxides, the gap in r²SCAN with a U missed measured ones by 0.5 eV on average, and was about as often too wide as too narrow.", "r²SCAN+U can choose the wrong magnetic order, or give one to a crystal that really has none."], "values": {"gap_slope_with_pressure_meV_per_GPa": -21.6, "gap_slope_with_log_volume_eV": 3.04, "least_direct_gap_slope_with_log_volume_eV": 2.9, "log_moment_slope_with_log_volume": 0.26, "hydrostatic_bulk_modulus_GPa": 140}, "structure": {"cell": {"a": 5.711, "c": 14.037}, "sites": [["Ba", "2b", 0, 0, 0.25], ["Ba", "4f", "1/3", "2/3", 0.1019], ["Cr", "4f", "1/3", "2/3", 0.66], ["W", "2a", 0, 0, 0], ["O", "6h", 0.5162, 0.0324, 0.25], ["O", "12k", 0.1603, 0.3206, 0.5782]], "relaxed_in": "r²SCAN+U (U = 1 eV on Cr and 3 eV on W)", "starting_structure": "a calculated one from the Materials Project"}, "ground_state": {"method": "r²SCAN+U", "program": "dft", "energy_above_hull_meV_per_atom": 0, "band_gap_eV": 2.27, "band_gap_with_spin_orbit_eV": 2.2, "magnetic_order": "antiferromagnetic"}, "notes_on_the_results": {"notes": ["With 2% less and more volume (steps of 0.02 in ln V), and the shape and atoms relaxed, in the same magnetic order, the pressure changes by +2.95 and −2.66 GPa, which is a bulk modulus of 140 GPa. Each 1% of volume changes a by 0.35% and c by 0.30%.", "The r²SCAN+U gap changes by −60 meV when squeezed and by +62 meV when stretched, so dE/d ln V is 3.04 eV and dE/dP is −21.6 meV per GPa.", "The least direct gap changes by −57 meV when squeezed and by +59 meV when stretched, so its dE/d ln V is 2.90 eV and its dE/dP is −20.7 meV per GPa.", "The integral of the spin density's size, which is 0.41 μB per atom, changes by −0.52% when squeezed and by +0.51% when stretched, so d ln m/d ln V is 0.26."]}, "run_times": {"this_property": ["r²SCAN+U relaxation in a fixed cell, 6 runs (60 atoms, 48 k-points, spin-polarised): from 48 s (1 step) to 86 s (5 steps) on 16 vCPUs (AMD EPYC), summing to 6.7 min.", "r²SCAN+U single point with band energies, 3 runs (60 atoms, 48 k-points, spin-polarised): from 90 s (bands at 38 k-points) to 2.5 min (bands at 70 k-points) on 16 vCPUs (AMD EPYC), summing to 5.7 min.", "Together these used 3.3 vCPU-hours."]}}